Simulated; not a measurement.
{"formula": "CaSnCl6", "space_group": "C2/m", "property": "electric field gradients and quadrupole couplings", "method": {"name": "r²SCAN+rVV10", "program": "dft", "known_error": "In our tests on 74 crystals, 83 quadrupole couplings of various elements lay typically 10% from the measured ones, and within 25% four times in five, though small ones can be far off."}, "notes": ["The gradients are for atoms at rest. Vzz is the tensor's principal value of largest size. A coupling is the size of eQVzz/h, for the isotope's tabulated quadrupole moment Q (Stone, IAEA, INDC(NDS)-0833, 2021). A site's number counts its element's sites in the structure's order.", "Spin–orbit coupling is left out, which can move the gradients at and beside Sn. In our tests it moved some heavy elements' by next to nothing, and Bi's in Bi₂Se₃ by over half.", "The remaining notes are on the crystal's structure and ground state.", "The gap of a halide in r²SCAN+rVV10 is typically 25 to 35% too narrow, by our tests."], "values": {"sites": {"Ca": {"Vzz_1e21_V_per_m2": -1.97, "asymmetry": 0.1, "isotope": "43Ca", "quadrupole_coupling_size_MHz": 1.95, "highest_NQR_line_MHz": 0.417}, "Sn": {"Vzz_1e21_V_per_m2": 3.3, "asymmetry": 0.27}, "Cl1": {"Vzz_1e21_V_per_m2": 19.3, "asymmetry": 0.0, "Vzz_axis": "along its bonds to Ca and Sn", "isotope": "35Cl", "quadrupole_coupling_size_MHz": 38.2, "highest_NQR_line_MHz": 19.1}, "Cl2": {"Vzz_1e21_V_per_m2": 17.3, "asymmetry": 0.34, "Vzz_axis": "towards a neighbouring Sn", "isotope": "35Cl", "quadrupole_coupling_size_MHz": 34.1, "highest_NQR_line_MHz": 17.4}}}, "structure": {"cell": {"a": 6.5, "b": 10.796, "c": 6.391, "beta": 106.38}, "sites": [["Ca", "2a", 0, 0, 0], ["Sn", "2d", 0, 0.5, 0.5], ["Cl", "4i", 0.2507, 0, 0.7248], ["Cl", "8j", 0.2147, 0.3399, 0.7339]], "relaxed_in": "r²SCAN+rVV10", "starting_structure": "a calculated one from the Alexandria database"}, "ground_state": {"method": "r²SCAN+rVV10", "program": "dft", "energy_above_hull_meV_per_atom": 20, "magnetic_order": "none"}, "notes_on_the_results": {"notes": ["By Löwdin's projections, Cl1's p orbital along the axis of Vzz holds 1.61 electrons, and the two across it 1.93 each on average; Cl2's p orbital along the axis of Vzz holds 1.61 electrons, and the two across it 1.90 each on average. These counts move charge from anions to cations, so they compare only between sites with like neighbours, and to about 0.03 electron. In our tests such counts followed large changes of a gradient, but not always those of about 10%."]}, "run_times": {"this_property": ["r²SCAN+rVV10 single point with electric field gradients (8 atoms, 192 k-points): 19 s on 4 vCPUs (Intel Xeon).", "r²SCAN+rVV10 single point (8 atoms, 192 k-points): 25 s on 4 vCPUs (Intel Xeon).", "Together these used 2.9 vCPU-minutes."]}}